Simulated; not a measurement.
{"formula": "Sr2GaTiS5", "space_group": "Cmc2_1", "property": "magnetic ordering temperature, exchange couplings and magnons", "method": {"name": "r²SCAN fit to collinear orders' energies, with a classical Monte Carlo", "program": "The DFT code and UppASD 6.0.2", "known_error": "On insulators in our tests, it came within a quarter of the measured ordering temperature for 8 of 17, and was mostly too high."}, "notes": ["These values belong to the calculated collinear order, which may well not be the real one, and another order would have others.", "The couplings are from the energies of collinear orders, with the relaxed crystal held. 15 runs were made, in cells of up to 72 atoms. The k-meshes have 48 to 160 points.", "The model leaves out anisotropy, which can hold a collinear order against a small gain.", "The Curie–Weiss temperature is much rougher than an ordering temperature, and can have the wrong sign where couplings compete.", "A coupling's neighbours are the number of such pairs that an atom of its first site has, on average.", "With the same couplings, quantum spins S would have mean-field and Curie–Weiss temperatures (S + 1)/S times as large as these classical ones.", "The remaining notes are on the crystal's structure and ground state.", "r²SCAN can choose the wrong magnetic order, or give one to a crystal that really has none."], "caution": "Some of these results are doubtful; see the notes after them.", "values": {"neel_temperature_K": null, "mean_field_temperature_K": null, "curie_weiss_temperature_K": 2.7, "model_keeps_the_order": false, "magnon_bandwidth_meV": null, "mean_spins_with_what_they_induce_μB": {"Ti": 1.0}, "chief_couplings": [{"pair": "Ti–Ti", "distance_Å": 3.86, "neighbours": 2, "spins": "parallel", "J_meV": 2.61}, {"pair": "Ti–Ti", "distance_Å": 6.49, "neighbours": 4, "spins": "opposed", "J_meV": -0.35}, {"pair": "Ti–Ti", "distance_Å": 7.72, "neighbours": 2, "spins": "parallel", "J_meV": -1.57}]}, "structure": {"cell": {"a": 3.86, "b": 17.208, "c": 12.13}, "sites": [["Sr", "4a", 0, 0.1195, 0], ["Sr", "4a", 0, 0.1333, 0.3757], ["Ga", "4a", 0, 0.4387, 0.2493], ["Ti", "4a", 0, 0.2136, 0.6626], ["S", "4a", 0, 0.0539, 0.6434], ["S", "4a", 0, 0.2921, 0.0325], ["S", "4a", 0, 0.3106, 0.3075], ["S", "4a", 0, 0.3495, 0.6829], ["S", "4a", 0, 0.5013, 0.4089]], "relaxed_in": "r²SCAN", "starting_structure": "a calculated one from the Alexandria database"}, "ground_state": {"method": "r²SCAN", "program": "dft", "energy_above_hull_meV_per_atom": 42, "magnetic_order": "antiferromagnetic"}, "notes_on_the_results": {"notes": ["They are fitted to E = −Σ J e·e over pairs of unit vectors, so a positive J favours parallel spins. There are 4 couplings, out to 8.8 Å, which take in those of longer bonds. Of the couplings, 1 is too small to tell from none, and taken as none. The fit misses the energies by 0.05 meV per spin, where those energies span 5.9 meV per spin.", "All of one atom's couplings add up to: Ti +3.47 meV. In such a sum each counts as positive where it favours this order. In the model, parallel spins lie 1.4 meV per spin above this order, with the structure held.", "Cooled in UppASD, the model ends in a spiral or canted state, 0.97 meV per spin below this order. That gain is 35.8% of the cooled state's energy. In that state the Ti–Ti pairs at 3.86 Å that are parallel in this order have a mean cosine of +0.45, and the Ti–Ti pairs at 7.72 Å that are parallel in this order have a mean cosine of −0.60.", "In a classical Monte Carlo (UppASD) the cooled state orders at 6.9 K, against 21 K in mean field. Since that state isn't the collinear order that was calculated, neither of its temperatures is given as a value. In one direction its order has next to no stiffness, since its layers or chains are hardly coupled or since couplings cancel, and a lone layer or chain of such spins never quite orders. So the Monte Carlo's figure is only an estimate: the temperature at which the order spreads across the finite sample that was simulated, or across one of its layers. Whether and where the real crystal orders would depend on its anisotropy and on quantum fluctuations, which are left out.", "The remaining notes are on the crystal's structure and ground state.", "Without a U, the gap in r²SCAN of a compound with moments on an open d shell can be several times too narrow."]}, "run_times": {"this_property": ["r²SCAN single point, 7 runs (spin-polarised): from 3.5 min (18 atoms, 160 k-points) to 14 min (36 atoms, 84 k-points) on 4 vCPUs (Intel Xeon), summing to 51 min.", "r²SCAN single point, 8 runs (spin-polarised): from 1.9 min (36 atoms, 90 k-points) to 17 min (54 atoms, 48 k-points) on 16 vCPUs (Intel Xeon), summing to 63 min.", "UppASD, classical Heisenberg Monte Carlo temperature scan with the model's ground state (2 spins and 8 couplings per cell, supercells of some thousands of spins): 38 s on 16 vCPUs (AMD EPYC).", "Together these used 20 vCPU-hours."]}}